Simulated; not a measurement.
{"formula": "KErS2", "space_group": "R-3m", "property": "band gap under pressure", "method": {"name": "r²SCAN+rVV10, from cells of slightly less and more volume with the shape and atoms relaxed, at 0 K", "program": "our DFT code", "known_error": "In our tests of r²SCAN on nine mostly stiff crystals without moments, the gap's dE/d ln V was on average 1.0 eV from the measured one and its dE/dP 7 meV per GPa, though a soft crystal's error per GPa can be many times that; none of those tests used our PAW files with 4f in the core."}, "notes": ["With 4f held in the core, the band edges are those of the other electrons, and the real crystal may have a 4f level between them.", "The remaining notes are on the crystal's structure and ground state.", "Er is calculated as trivalent, with its 4f electrons held in the core, so their moment and levels are left out. Its PAW file is pslibrary's, regenerated with an added f projector that was set by agreement with VASP.", "The gap in r²SCAN+rVV10 is usually too narrow, but the 4f levels that are left out, above all Pr's and Tb's, can really lie inside a wide gap, and make the real one narrower still."], "values": {"gap_slope_with_pressure_meV_per_GPa": -46.3, "gap_slope_with_log_volume_eV": 2.38, "least_direct_gap_slope_with_log_volume_eV": 2.34, "hydrostatic_bulk_modulus_GPa": 51.4}, "structure": {"cell": {"a": 3.978, "c": 21.777}, "sites": [["K", "3a", 0, 0, 0], ["Er", "3b", 0, 0, 0.5], ["S", "6c", 0, 0, 0.2341]], "relaxed_in": "r²SCAN+rVV10", "starting_structure": "a measured one from the Crystallography Open Database"}, "ground_state": {"method": "r²SCAN+rVV10", "program": "our DFT code", "energy_above_hull_meV_per_atom": 0, "band_gap_eV": 2.66, "magnetic_order_without_4f_moments": "none"}, "notes_on_the_results": {"notes": ["With 2% less and more volume (steps of 0.02 in ln V), and the shape and atoms relaxed, the pressure changes by +1.08 and −0.98 GPa, which is a bulk modulus of 51.4 GPa. Each 1% of volume changes a by 0.30% and c by 0.40%.", "The r²SCAN+rVV10 gap changes by −48 meV when squeezed and by +47 meV when stretched, so dE/d ln V is 2.38 eV and dE/dP is −46.3 meV per GPa.", "The least direct gap changes by −48 meV when squeezed and by +46 meV when stretched, so its dE/d ln V is 2.34 eV and its dE/dP is −45.6 meV per GPa."]}, "run_times": {"this_property": ["Our DFT code, r²SCAN+rVV10 relaxation in a fixed cell, 5 runs (4 atoms, 400 k-points): from 8 s (2 steps) to 14 s (3 steps) on 4 vCPUs (AMD EPYC), summing to 56 s.", "Our DFT code, r²SCAN+rVV10 single point with band energies, 3 runs (4 atoms, 108 k-points): from 6 s (bands at 46 k-points) to 6 s (bands at 39 k-points) on 4 vCPUs (AMD EPYC), summing to 18 s.", "Together these used 4.9 vCPU-minutes."]}}